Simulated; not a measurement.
{"formula": "BiSn4Te2Se", "space_group": "P2/m", "property": "plasma frequency and Fermi velocity", "method": {"name": "r²SCAN+rVV10", "program": "The DFT code and BoltzTraP2 26.3.1", "known_error": "In our tests on 28 metals, its plasma frequencies missed the measured ones by 13% in the median and were mostly too high, most of all in the magnets Fe and FeSn, at 1.7 and 2.6 times the measured."}, "notes": ["BoltzTraP2 interpolated the bands from 1744 irreducible k-points. The sums over the Fermi surface are at 300 K, without spin–orbit coupling. The plasma frequency is Drude's, unscreened. All electrons are taken to have one mean free path λ, which isn't calculated. Correlations that make electrons heavier are left out."], "structure": {"cell": {"a": 7.596, "b": 4.381, "c": 7.654, "beta": 109.54}, "sites": [["Bi", "1a", 0, 0, 0], ["Sn", "2m", 0.2602, 0, 0.7626], ["Sn", "2n", 0.2514, 0.5, 0.2413], ["Te", "1f", 0, 0.5, 0.5], ["Te", "1g", 0.5, 0, 0.5], ["Se", "1e", 0.5, 0.5, 0]], "relaxed_in": "r²SCAN+rVV10", "starting_structure": "a calculated one from the Alexandria database"}, "values": {"plasma_frequency_eV": 4.4, "rms_fermi_velocity_1e5_m_per_s": 7.3, "resistivity_times_mean_free_path_1e-16_ohm_m2": 20.4, "lowest_plasma_frequency_eV": 4.37, "highest_plasma_frequency_eV": 4.44, "resistivity_times_mean_free_path_along_best_axis_1e-16_ohm_m2": 19.4, "resistivity_times_mean_free_path_along_worst_axis_1e-16_ohm_m2": 22.5}, "ground_state": {"method": "r²SCAN+rVV10", "program": "dft", "energy_above_hull_meV_per_atom": 73, "magnetic_order": "none"}, "notes_on_the_results": {"notes": ["The plasma frequency is 4.44 eV at 18° from the normal to the ab plane, 4.38 along b and 4.37 at 18° from a, with a root mean square of 4.40. On their own k-mesh, these sums have 0.42 states per eV and atom at the Fermi level.", "The resistivity times λ is 19.4 × 10⁻¹⁶ Ω m² at 4° from [101], 19.5 along b and 22.5 at 5° from [10−1], with a harmonic mean of 20.4."]}, "run_times": {"this_property": ["r²SCAN+rVV10 single point with band energies, 7 runs (8 atoms, 200 k-points): from 14 s (bands at 100 k-points) to 44 s (bands at 1,744 k-points) on 16 vCPUs (AMD EPYC), summing to 2.7 min.", "BoltzTraP2, band interpolation and Boltzmann transport, 4 runs (8 atoms, 3 bands): from 6 s (100 irreducible k-points) to 14 s (1,744 irreducible k-points) on 4 vCPUs (AMD EPYC), summing to 35 s.", "Together these used 45 vCPU-minutes."]}}